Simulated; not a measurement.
{"compound": "Al2(C7H17N2)2H4", "formula": "C14H38Al2N4", "g_per_mol": 316.4, "ligands_with_charges_guessed_from_their_bond_lengths": {"C7H17N2": "CN(C)CC(C)(C)C[NH-], bound by 1 N to 2 metal atoms in the start", "H": "[H-], bound by 1 H in the start"}, "crystal": "This packing is hypothetical. The start is the measured structure of Ga2(C7H17N2)2H4 (at 173 K, Bing Luo et al., 2001, doi:10.1021/ic0008565; COD 4319185), with its Ga replaced by Al. A real crystal of the compound, if there is one, may pack or join in another way, which would probably make it less volatile. As it's used here, it's in P2_1/c and is made of molecules, with 2 C14H38Al2N4 in a primitive cell.", "method": "Plane-wave PAW DFT in VASP 6.6.1, at 520 eV, without spin–orbit coupling. rev-vdW-DF2 relaxed the crystal, with its cell and in its starting symmetry unless a mode at Γ proved clearly unstable, and the free molecule. r²SCAN-D4, r²SCAN+rVV10 and, in all but the dearest crystals, PBE0-D4 are single points on those structures. The compound is taken to stay this crystal and to evaporate whole: melting, other crystal forms, the loss of a ligand and decomposition weren't calculated, so a value doesn't show that it can be sublimed. Each molecule is in a cube that keeps it over 9 Å from its images, with a dipole correction. The crystal's k-mesh is 3×2×2 for its energies, in a primitive cell of 6.1×12.0×13.8 Å, and repeats over at least 10.5 Å for its relaxation. PBE0's exact exchange is cut off at 7 Å in both phases. No other size of molecule was tried in the vapour. Its vibrations weren't calculated, so it has no vapour pressure, and the crystal's stability is untested.", "known_errors": ["In a check against measurements, rev-vdW-DF2 met our marks for enthalpies and temperatures, but missed our mark for changes between like compounds. They're mostly halides, carbonyls, cyclopentadienyls and β-diketonates, with no amide or alkoxide. Some vibrations, single points and gases' shapes were redone after its first scores.", "On 69 measured crystals the enthalpy's mean error was 13% in rev-vdW-DF2, 13% in r²SCAN-D4, 19% in r²SCAN+rVV10 and 11% in PBE0-D4, with biases of +8%, +3%, +17% and +3%. Part of that is the measurements', as two of one compound differ by 13% on average, in the 39 that have several. In rev-vdW-DF2 the change between 92 like pairs was off by 14 kJ/mol (81% of its mean size), with the right sign in 40 of the 53 changes of 10 kJ/mol or more.", "On 29, the kelvins at which a measured pressure is reached were off by 8%, 12%, 8% and 12%, in that order of methods, and the pressures by a mean 1.0, 1.6, 1.0 and 1.7 powers of ten. For the 16 metal-organics, hypothetical packings included, log10 of the calculated pressure over the measured one averaged +1.2, +1.9, +0.1 and +2.4, and 9 M(acac)3's entropies of sublimation were 12 to 20% too high, which r²SCAN+rVV10's high enthalpies offset.", "Hypothetical packings were off by 24% in 25 enthalpies and 15% in 6 temperatures, in rev-vdW-DF2. The worst temperature, ZrBr4's, was off by -44%.", "A second DFT program, our DFT code, repeated 44 early crystals' static energies on the same structures. It differed by a mean 1.5% in r²SCAN+rVV10, but was always lower in rev-vdW-DF2: by 4 to 7% for compounds with carbon, and by up to 18% for halides.", "In small crystals, 680 eV (six tested) or finer grids (five) moved the static energies by 0.6% at most. Another 3 Å on the least vacuum and the mesh's least repeat (eleven) moved them by up to 0.3%, or 2% in SbI3. A larger cell for the vibrations moved six crystals' entropies by up to 1.6%, and their lowest optical modes by up to 7%, but in 39 whose first cell had forces of over 0.04 eV/Å it moved the entropy by up to 6%, and in 17 of those a low mode by 10 to 58%. ", "For a random 30 early molecules of over 35 atoms, a longer search of the gas's shapes, from another seed, gained at most 0.6 kJ/mol (0.3% of the static energy). "], "spin": {"net_unpaired_electrons": "0", "about": "No other spin of the crystal's own molecule was calculated. The monomer's spin was chosen separately."}, "sublimation": [{"change": "Al2(C7H17N2)2H4, crystal → Al2(C7H17N2)2H4, gas", "static_energy_kJ_per_mol": {"rev-vdW-DF2": 106.5, "r²SCAN-D4": 80.2, "r²SCAN+rVV10": 96.4, "PBE0-D4": 80.0, "range": "26.5 kJ/mol, 29% of their mean size"}, "enthalpy_at_298_K_kJ_per_mol_guessed_as_2RT_less": {"rev-vdW-DF2": 101.5, "r²SCAN-D4": 75.2, "r²SCAN+rVV10": 91.5, "PBE0-D4": 75.0, "range": "26.5 kJ/mol, 31% of their mean size"}}, {"change": "1/2 Al2(C7H17N2)2H4, crystal → AlC7H19N2 (the monomer), gas", "static_energy_kJ_per_mol": {"rev-vdW-DF2": 121.1, "r²SCAN-D4": 111.7, "r²SCAN+rVV10": 121.1, "PBE0-D4": 112.9, "range": "9.4 kJ/mol, 8% of their mean size"}, "enthalpy_at_298_K_kJ_per_mol_guessed_as_2RT_less": {"rev-vdW-DF2": 116.1, "r²SCAN-D4": 106.8, "r²SCAN+rVV10": 116.1, "PBE0-D4": 108.0, "range": "9.3 kJ/mol, 8% of their mean size"}}], "parts_of_the_first_static_energy_kJ_per_mol": {"parting_the_rigid_molecules_in_rev-vdW-DF2": 149.9, "their_relaxing_in_the_gas_in_rev-vdW-DF2": -43.5, "the_D4_term_of_r²SCAN-D4": 77.4, "the_D4_term_of_PBE0-D4": 117.3}, "in_rev-vdW-DF2": {"mean_bonds_Å": {"relaxed_crystal": {"Al–N": 1.955}, "gas": {"Al–N": 2.0}}, "crystal": {"density_g_per_cm3": 1.079, "short_contacts_between_molecules_Å": {"H···H": 2.22, "C···H": 3.02, "C···C": 3.77, "Al···Al": 3.87}, "space_group": "P2_1/c", "hall_symbol": "-P 2ybc", "cell_Å_and_degrees": [11.982, 6.078, 15.835, 90.0, 122.406, 90.0], "fractional_sites": "Al 0.0655 0.7007 0.0235; N 0.8076 0.7257 0.1381; N 0.9007 0.5960 0.0063; C 0.8758 0.9102 0.2065; C 0.7679 0.5665 0.1866; C 0.5390 0.7916 0.8590; C 0.6314 0.4357 0.9494; C 0.6942 0.8065 0.0424; C 0.6614 0.6799 0.9469; C 0.7752 0.7051 0.9289; H 0.9109 0.0264 0.1724; H 0.9616 0.8483 0.2770; H 0.8105 0.0001 0.2251; H 0.6952 0.6390 0.2021; H 0.8546 0.5137 0.2584; H 0.7228 0.4199 0.1398; H 0.5593 0.9657 0.8524; H 0.5089 0.7085 0.7879; H 0.4543 0.7862 0.8684; H 0.5505 0.4137 0.9625; H 0.6010 0.3581 0.8772; H 0.7183 0.3456 0.0084; H 0.6042 0.8152 0.0464; H 0.7166 0.9772 0.0324; H 0.7918 0.8827 0.9249; H 0.7437 0.6343 0.8551; H 0.9039 0.6126 0.0731; H 0.1769 0.7518 0.1382; H 0.0369 0.8760 0.9376"}, "gas": {"Al2(C7H17N2)2H4": {"search": "The learned potential OrbMol-v2 relaxed 88 shaken starts, with any groups turned, and no other isomer tried. DFT relaxed the shape that it has in the crystal's start, and the potential's lowest. The second ended lower, by 36.2 kJ/mol.", "ligand_atoms_at_bonding_distance": "Al has 2 H and 3 N (×2)", "dipole_D": 0.0, "structure_Å": "Al 1.031 -0.683 0.798; Al -1.031 0.683 -0.798; N 2.487 0.067 2.344; N -2.487 -0.067 -2.344; N 0.372 1.141 0.630; N -0.372 -1.141 -0.630; C 3.486 -1.008 2.505; C 1.813 0.259 3.640; C -3.486 1.008 -2.505; C -1.813 -0.259 -3.640; C 3.430 3.470 0.791; C 1.669 3.273 2.526; C -3.430 -3.470 -0.791; C -1.669 -3.273 -2.526; C 3.197 1.283 1.870; C -3.197 -1.283 -1.870; C 2.387 2.512 1.398; C -2.387 -2.512 -1.398; C 1.392 2.143 0.277; C -1.392 -2.143 -0.277; H 3.983 -1.190 1.544; H 2.971 -1.928 2.816; H 4.241 -0.736 3.269; H 2.509 0.680 4.392; H 1.444 -0.714 3.988; H 0.952 0.926 3.537; H -3.983 1.190 -1.544; H -2.971 1.928 -2.816; H -4.241 0.736 -3.269; H -0.952 -0.926 -3.537; H -2.509 -0.680 -4.392; H -1.444 0.714 -3.988; H 4.161 3.796 1.549; H 3.982 2.990 -0.033; H 2.936 4.369 0.391; H 2.328 3.415 3.397; H 1.370 4.269 2.164; H 0.755 2.773 2.877; H -3.982 -2.990 0.033; H -2.936 -4.369 -0.391; H -4.161 -3.796 -1.549; H -2.328 -3.415 -3.397; H -1.370 -4.269 -2.164; H -0.755 -2.773 -2.877; H 3.908 1.611 2.662; H 3.800 0.948 1.010; H -3.908 -1.611 -2.662; H -3.800 -0.948 -1.010; H 1.960 1.748 -0.583; H 0.912 3.078 -0.076; H -1.960 -1.748 0.583; H -0.912 -3.078 0.076; H -0.178 1.486 1.424; H 0.178 -1.486 -1.424; H 0.473 -1.668 1.958; H 2.315 -0.933 -0.168; H -0.473 1.668 -1.958; H -2.315 0.933 0.168"}, "AlC7H19N2 (the monomer)": {"search": "The learned potential OrbMol-v2 relaxed 48 shaken starts, with its groups turned and its ligands swung about the metal. DFT relaxed the shape that it has in the crystal's start, and the potential's lowest. The second ended lower, by 77.4 kJ/mol.", "net_unpaired_electrons": 0, "ligand_atoms_at_bonding_distance": "Al has 2 H and 2 N", "dipole_D": 4.51, "structure_Å": "Al 1.501 -0.284 1.292; N 1.743 0.765 -0.171; N -0.321 -1.076 0.707; C -1.023 -1.628 1.892; C -0.102 -2.178 -0.260; C -1.741 2.009 -1.167; C -0.411 0.247 -2.324; C 0.662 1.666 -0.525; C -1.178 0.023 0.140; C -0.642 0.949 -0.979; H 2.484 0.711 -0.861; H 2.446 -1.572 1.450; H 0.987 0.509 2.600; H -1.161 -0.833 2.636; H -0.409 -2.425 2.333; H -2.005 -2.044 1.602; H -1.065 -2.518 -0.683; H 0.384 -3.012 0.262; H 0.557 -1.842 -1.066; H -1.936 2.557 -0.231; H -1.432 2.741 -1.929; H -2.688 1.555 -1.502; H -0.351 1.002 -3.125; H 0.535 -0.311 -2.332; H -1.231 -0.444 -2.579; H 0.394 2.302 0.346; H 0.960 2.362 -1.331; H -2.127 -0.442 -0.200; H -1.420 0.666 1.003"}}}, "run_times": ["r²SCAN single point on a molecule, to choose its spin, in VASP, 2 runs (29 to 58 atoms): 61 to 89 s each on 16 vCPUs (AMD EPYC).", "rev-vdW-DF2 relaxation of a crystal and its cell in VASP (116 atoms): 386 s on 16 vCPUs (AMD EPYC).", "single points on a crystal, up to r²SCAN+rVV10, in VASP (116 atoms): 535 s on 16 vCPUs (Intel Xeon).", "single points on a crystal, up to PBE0, in VASP (116 atoms): 3,529 s on 16 vCPUs (AMD EPYC).", "rev-vdW-DF2 single point on a molecule in its crystal's shape, in VASP (58 atoms): 227 s on 16 vCPUs (AMD EPYC).", "a search of a molecule's shapes, with the learned potential OrbMol-v2, 3 runs (29 to 58 atoms): 150 to 277 s each on 8 vCPUs (AMD EPYC, Intel Xeon).", "rev-vdW-DF2 relaxation of a molecule in VASP, 4 runs (29 to 58 atoms): 539 to 1,028 s each on 16 vCPUs (AMD EPYC).", "single points on a molecule, up to r²SCAN+rVV10, in VASP, 2 runs (29 to 58 atoms): 211 to 448 s each on 16 vCPUs (AMD EPYC).", "single points on a molecule, up to PBE0, in VASP, 2 runs (29 to 58 atoms): 95 to 263 s each on 16 vCPUs (AMD EPYC)."]}